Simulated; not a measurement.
{"formula": "NiSi64", "space_group": "R-3m", "property": "Bader charges", "method": {"name": "r²SCAN, with Bader's analysis of the density", "program": "our DFT code", "known_error": "In our tests on over 100 crystals, our DFT code's and VASP's mean charges of an element differed by 0.01 e in the median, and by about 0.3 e at most, in perchlorates, where our DFT code's match a calculation with all the electrons."}, "notes": ["Sites are numbered by element in the order of the structure's list, and are given only where an element's atoms differ by 0.05 e or more.", "A Bader charge is not an oxidation state: in a salt it's usually smaller, and in an alloy it also counts how the atoms share the space.", "Our own script averages the atoms' charges, and gives any maximum of the density on a bond between two like atoms of a non-metal or metalloid to those atoms.", "The remaining notes are on the crystal's structure and ground state.", "In an intermetallic compound, boride, carbide or silicide of a transition metal, the gap in r²SCAN can be too wide as well as too narrow."], "values": {"mean_charges_e": {"Ni": -0.28, "Si": 0.0}, "charges_of_unlike_sites_e": {"Si1": 0.01, "Si2": 0.0, "Si3": 0.0, "Si4": 0.0, "Si5": 0.01, "Si6": -0.03, "Si7": 0.06, "Si8": 0.01, "Si9": 0.0, "Si10": 0.0}, "mean_basin_volumes_Å3": {"Ni": 13.8, "Si": 20.0}}, "structure": {"cell": {"a": 15.41, "c": 18.908}, "sites": [["Ni", "3a", 0, 0, 0], ["Si", "6c", 0, 0, 0.1865], ["Si", "6c", 0, 0, 0.3116], ["Si", "18h", 0.0832, 0.9168, 0.3539], ["Si", "18h", 0.0832, 0.9168, 0.4788], ["Si", "18h", 0.0839, 0.9161, 0.8535], ["Si", "18h", 0.0852, 0.9148, 0.978], ["Si", "18h", 0.1664, 0.8336, 0.6439], ["Si", "18h", 0.1665, 0.8335, 0.1473], ["Si", "36i", 0.0003, 0.2502, 0.687], ["Si", "36i", 0.0004, 0.2505, 0.8117]], "relaxed_in": "r²SCAN", "starting_structure": "a calculated one from the Open Quantum Materials Database"}, "ground_state": {"method": "r²SCAN", "program": "our DFT code", "energy_above_hull_meV_per_atom": 28, "magnetic_order": "none"}, "run_times": {"this_property": ["Our DFT code, r²SCAN single point with Bader charges (65 atoms, 32 k-points): 36 s on 16 vCPUs (AMD EPYC)."]}}